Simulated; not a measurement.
{"formula": "CsBaSiO3(OH)", "space_group": "P2_1", "property": "band gap", "method": {"name": "HSE06, without phonons or spin–orbit coupling, but for the values that name the coupling", "program": "dft", "known_error": "In our tests on crystals other than halides to which it gave 4 to 6 eV, HSE06 missed 14 measured band gaps by 0.4 eV on average, nearly always too narrow, and 28 edges of absorption by as much, either way."}, "structure": {"cell": {"a": 5.817, "b": 8.637, "c": 6.394, "beta": 116.59}, "sites": [["Cs", "2a", 0.1465, 0, 0.3804], ["Ba", "2a", 0.4846, 0.2539, 0.915], ["H", "2a", 0.0011, 0.6608, 0.0955], ["Si", "2a", 0.1695, 0.4238, 0.2413], ["O", "2a", 0.0204, 0.0823, 0.7979], ["O", "2a", 0.0212, 0.7891, 0.9248], ["O", "2a", 0.2966, 0.3778, 0.5155], ["O", "2a", 0.3788, 0.4717, 0.1488]], "relaxed_in": "r²SCAN", "starting_structure": "a calculated one from the Alexandria database"}, "values": {"band_gap_eV": 5.34, "gap_type": "direct", "valence_top_at": "Γ", "conduction_bottom_at": "Γ", "least_direct_gap_eV": 5.34, "band_gap_with_spin_orbit_eV": 5.34}, "ground_state": {"method": "r²SCAN", "program": "dft", "energy_above_hull_meV_per_atom": 50, "band_gap_eV": 4.34, "magnetic_order": "none"}, "notes_on_the_results": {"notes": ["Spin–orbit coupling doesn't change the gap in r²SCAN on this structure, and so is taken not to change HSE06's."]}, "run_times": {"this_property": ["HSE06 single point with band energies (16 atoms, 24 k-points, bands at 4 k-points): 19 s on 16 vCPUs (Intel Xeon).", "r²SCAN+SOC single point with band energies (16 atoms, 40 k-points, with a search for the band edges over many further k-points): 28 s on 16 vCPUs (AMD EPYC).", "Together these used 13 vCPU-minutes.", "Of these, the runs added for a study of the band edges with spin–orbit coupling (methods run: r²SCAN+SOC) used 7.5 vCPU-minutes.", "A calculation may also rest on runs that weren't added for it."]}}